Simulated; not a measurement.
{"formula": "LiCrGe2O6", "space_group": "P2_1/c", "property": "a calculation that gave no result", "of": {"calculation": "magnetocrystalline anisotropy", "settings": {"functional": "r2SCAN", "self-consistent": false}}, "method": {"name": "magnetocrystalline anisotropy, for the crystal as relaxed in r²SCAN+U (U = 1 eV on Cr)", "program": "dft"}, "notes": ["The remaining notes are on the crystal's structure and ground state.", "In our tests on oxides, the gap in r²SCAN with a U missed measured ones by 0.5 eV on average, and was about as often too wide as too narrow.", "r²SCAN+U can choose the wrong magnetic order, or give one to a crystal that really has none."], "caution": "The crystal's structure or ground state is in some doubt; see the notes after the results.", "structure": {"cell": {"a": 9.528, "b": 8.738, "c": 5.349, "beta": 103}, "sites": [["Li", "4e", 0.2439, 0.0097, 0.461], ["Cr", "4e", 0.2486, 0.6593, 0.4599], ["Ge", "4e", 0.0548, 0.1588, 0.8259], ["Ge", "4e", 0.4527, 0.1558, 0.2284], ["O", "4e", 0.1126, 0.1863, 0.1603], ["O", "4e", 0.133, 0.5048, 0.2428], ["O", "4e", 0.1359, 0.6679, 0.7403], ["O", "4e", 0.3575, 0.6667, 0.1823], ["O", "4e", 0.3817, 0.2079, 0.4939], ["O", "4e", 0.3855, 0.5257, 0.6713]], "relaxed_in": "r²SCAN+U (U = 1 eV on Cr)", "starting_structure": "a measured one from the Crystallography Open Database"}, "ground_state": {"method": "r²SCAN+U", "program": "dft", "energy_above_hull_meV_per_atom": 29, "magnetic_order": "ferromagnetic", "kind_of_order_is_decided_in_this_method": false}, "notes_on_the_results": {"notes": ["The anisotropy is not settled, since the spins' response to spin–orbit coupling comes out unstable. An unstable response may be the method's fault, or the calculated collinear order may be no minimum.", "The remaining notes are on the crystal's structure and ground state.", "The magnetic order is undecided, since the lowest states are too close to rank with confidence.", "The gap depends on the order: in r²SCAN+U and on the same k-points, another state, with opposed spins and no net moment, has a gap that is 0.13 eV wider."]}, "run_times": {"this_calculation": ["r²SCAN single point with force-theorem magnetic anisotropy, stopped by an error, 3 runs (40 atoms, 36 k-points, spin-polarised): 93 s to 3.5 min each on 16 vCPUs (Intel Xeon), summing to 7.5 min."]}}